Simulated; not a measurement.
{"formula": "Ba3B2N4", "space_group": "P2_12_12_1", "property": "surface energy and band edges", "of": {"face": "(1 0 2)", "termination": "half a plane of N, with half a plane of Ba at 0.18 Å, half a plane of N at 0.51 Å and N at 0.61 Å beneath it as cut"}, "method": {"name": "r²SCAN on a slab, with HSE06 for the band edges that are marked so", "program": "dft", "known_error": "In our tests on ten faces, ionisation energies were on average 0.4 eV off in HSE06 and 0.8 in r²SCAN, and up to 1.1 and 1.7 too low (MgO), and seven faces' affinities 0.3 and 0.4 eV off on average, and up to 0.9 and 1.2; the surface energy is untested."}, "notes": ["The band edges are the crystal's own, and leave out the face's states in the gap.", "The cut isn't flat, but goes round some atoms.", "The cut breaks 14.8 Ba–N (2.77 to 3.22 Å) bonds per nm², besides 5.3 Ba–B (2.87 to 3.06 Å) contacts, for the two new faces together.", "The slab is bare and stoichiometric. A learned potential (PET-OMat) chose its cut and starting positions, from which r²SCAN relaxed it, with its middle held. A reconstruction may have been missed.", "The remaining notes are on the crystal's structure and ground state.", "The gap in r²SCAN is typically 20 to 30% too narrow, by our tests."], "caution": "Some of these results are doubtful; see the notes after them.", "values": {"surface_energy_J_per_m2": 0.62, "ionisation_energy_eV": 3.55, "electron_affinity_eV": 0.67, "ionisation_energy_hse06_eV": 4.0, "electron_affinity_hse06_eV": 0.42, "gap_at_face_eV": 2.07, "filled_surface_states_above_valence_top_eV": 0.46, "empty_surface_states_below_conduction_bottom_eV": 0.35, "tensile_surface_stress_averaged_over_directions_N_per_m": -0.1, "outer_atoms_move_out_from_slab_middle_A": {"N": -0.34}}, "structure": {"cell": {"a": 4.261, "b": 11.063, "c": 14.795}, "sites": [["Ba", "4a", 0.0982, 0.1878, 0.386], ["Ba", "4a", 0.1488, 0.4628, 0.8296], ["Ba", "4a", 0.2263, 0.345, 0.093], ["B", "4a", 0.0952, 0.0002, 0.0209], ["B", "4a", 0.234, 0.1421, 0.7614], ["N", "4a", 0.0678, 0.3995, 0.4954], ["N", "4a", 0.0912, 0.2466, 0.7422], ["N", "4a", 0.148, 0.9662, 0.2839], ["N", "4a", 0.2142, 0.1112, 0.0367]], "relaxed_in": "r²SCAN", "starting_structure": "a measured one from the Crystallography Open Database", "slab": {"atoms": 180, "thickness_A": 18.5, "surface_cell": {"a": 11.06, "b": 17.07, "gamma": 90.0}}}, "ground_state": {"method": "r²SCAN", "program": "dft", "energy_above_hull_meV_per_atom": 0, "magnetic_order": "none"}, "notes_on_the_results": {"notes": ["Relaxing moves N atoms by up to 1.2 Å, so the values are of a face that has rearranged, and may no longer end as it was cut.", "The lowest of the face's empty states lies only 1.02 eV under the vacuum level, and so may reach well outside the face.", "Another cut of this face, which the learned potential puts about as low or lower, wasn't calculated to the end or failed a check."]}, "run_times": {"this_property": ["The learned potential PET-OMat, first guess at the structure, which DFT may not use (36 atoms): 11 s on 4 vCPUs (AMD EPYC).", "The learned potential PET-OMat, screening and relaxations of candidate slabs, 4 runs: from 2.7 min (at most 128 atoms, 1 face) to 21 min (at most 128 atoms, 12 faces) on 16 vCPUs (AMD EPYC), summing to 34 min.", "r²SCAN relaxation in a fixed cell, 9 runs (cell with vacuum): from 32 s (36 atoms, 8 k-points, 7 steps) to 3.4 min (180 atoms, 2 k-points, 8 steps) on 16 vCPUs (AMD EPYC), summing to 13 min.", "r²SCAN single point, 12 runs (cell with vacuum): from 16 s (72 atoms, 3 k-points) to 3.2 min (180 atoms, 4 k-points) on 16 vCPUs (AMD EPYC), summing to 15 min.", "r²SCAN single point, 3 runs (36 atoms): from 55 s (20 k-points) to 59 s (28 k-points) on 4 vCPUs (AMD EPYC), summing to 2.9 min.", "r²SCAN single point with band energies, 4 runs (cell with vacuum): from 3.6 min (108 atoms, 10 k-points, bands at 15 k-points) to 7.2 min (180 atoms, 4 k-points, bands at 12 k-points) on 16 vCPUs (AMD EPYC), summing to 23 min.", "r²SCAN single point with band energies (36 atoms, 12 k-points, bands at 1 k-point): 34 s on 4 vCPUs (AMD EPYC).", "HSE06 single point with band energies (36 atoms, 12 k-points, bands at 3 k-points): 57 s on 32 vCPUs (AMD EPYC).", "HSE06 single point (108 atoms, 2 k-points, cell with vacuum): 2.9 h on 32 vCPUs (Intel Xeon).", "HSE06 single point, 2 runs (72 atoms, 3 k-points, cell with vacuum): 47 to 64 min each on 16 vCPUs (AMD EPYC).", "Together these used 145 vCPU-hours.", "These runs were for 5 cuts of its faces together."]}}